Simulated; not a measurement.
{"formula": "CsLiHgS2", "space_group": "Cmme", "property": "point defect", "of": {"defect": "Cs vacancy"}, "method": {"name": "r²SCAN+rVV10 supercell at one k-point, searched from several starting structures in PBEsol, corrected for its size, and set against HSE06's band edges", "program": "VASP 6.6.1, with our DFT code for the band edges and the permittivity, and pydefect 0.10.1 for the correction", "known_error": "This sort of defect wasn't checked systematically, but donors' levels deeper than 0.1 eV were 0.4 eV from measured ones on average, and anion vacancies' 0.6 eV, and localised holes were up to 0.8 eV too deep; formation energies were 0.5 eV off for Schottky and Frenkel pairs, nearly all in halides, and a like calculation of neutral oxygen vacancies was 0.8 eV off."}, "notes": ["Charges from +1 to −1 were calculated, in a supercell of 50 atoms whose images lie 9.9 Å apart. There, at one mean-value k-point, away from Γ, VASP relaxed five defect structures with PBEsol, and then, with r²SCAN+rVV10, the best at each charge that the defect held. A relaxation stops, often at its first step in the second functional, once it is predicted to gain under 4 meV more in the first or 8 meV in the second, and that gain is counted. One that runs out of steps may have up to 50 meV left. The size correction (after Kumagai and Oba) uses a static permittivity of 7.2 to 9.1 by axis.", "The remaining notes are on the crystal's structure and ground state.", "The gap in r²SCAN+rVV10 is typically 20 to 30% too narrow, by our tests.", "With spin–orbit coupling a gap in r²SCAN+rVV10 is usually too narrow, so it needn't be nearer the real one than the gap without."], "caution": "Some of these results are doubtful; see the notes after them.", "values": {"host_band_gap_eV": 3.49, "stable_charges": [0, -1], "further_charges_may_be_stable": true, "transition_levels": [{"charges": "0/-1", "above_valence_band_eV": 0.75, "below_conduction_band_eV": 2.74, "kind": "hole localised at the defect"}], "formation_energy_with_fermi_level_at_valence_band_top_eV": {"0": 1.67, "-1": 2.42}, "formation_energy_with_fermi_level_in_mid_gap_eV": 0.68, "growth_for_these_energies": {"favours_the_defect": "most", "chemical_potentials_from_elements_at_0_K_eV": {"Cs": -2.47}, "in_equilibrium_with": ["solid Li₂S from the Materials Project", "solid Cs₂Hg₃S₄ from the Materials Project", "solid Cs₂S₅ from the Materials Project"]}, "opposite_growth": {"chemical_potentials_from_elements_at_0_K_eV": {"Cs": -1.67}, "in_equilibrium_with": ["elemental Hg", "solid Li₂S from the Materials Project", "solid Cs₂HgS₂ (structure by analogy)"], "adds_to_formation_energy_eV": 0.8}, "unpaired_electrons": {"0": 1, "-1": 0}, "capture_of_a_carrier": {"charge_before": 0, "captures": "electron", "zero_phonon_line_eV": 2.74, "relaxation_energy_eV": 0.95, "mean_phonon_energy_meV": 26, "huang_rhys_factor": 36.5, "classical_barrier_to_nonradiative_capture_eV": 0.84, "emission_peak_if_radiative_eV": 1.79, "emission_width_at_300_K_eV": 0.54}}, "structure": {"cell": {"a": 6.146, "b": 14.265, "c": 6.137}, "sites": [["Cs", "4g", 0, 0.25, 0.26], ["Li", "4a", 0.25, 0, 0], ["Hg", "4d", 0, 0, 0.5], ["S", "8m", 0, 0.1057, 0.7886]], "relaxed_in": "r²SCAN+rVV10", "starting_structure": "a guess, made by putting other elements into another crystal's structure, and relaxing or resizing it with learned potentials"}, "ground_state": {"method": "r²SCAN+rVV10", "program": "our DFT code", "energy_above_hull_meV_per_atom": 0, "magnetic_order": "none"}, "notes_on_the_results": {"notes": ["Aligned by the mean electrostatic potential, HSE06's valence-band top lies 0.43 eV below r²SCAN+rVV10's, and its conduction-band bottom 0.18 eV above r²SCAN+rVV10's, whose gap is 2.88 eV with the supercell's settings. These values leave out spin–orbit coupling, which narrows the ground state's gap by 0.20 eV. Unless it is said below, a deep level stays put while those edges move, so its depth changes by that edge's shift.", "At the level (0/−1) the hole is localised on a pair of S that were 3.91 Å apart. Its energy is taken from the orbital that it empties, in the distorted cell with that orbital filled, since r²SCAN would spread it out, and moves with the valence-band top from r²SCAN to HSE06. It isn't known whether the defect can turn positive, since no starting structure put a second hole into the first one's distortion.", "At a charge of −1, its 8 nearest S (at first 3.55 to 3.84 Å away) move about 0.05 Å outwards, its 2 nearest Hg (at first 3.86 Å away) move about 0.1 Å inwards, its 4 nearest Li (at first 4.20 Å away) move about 0.05 Å inwards, and its 2 nearest Cs (at first 4.26 Å away) move about 0.3 Å inwards. At a charge of 0 the defect has the localised hole. It is shared by two S, which close from 3.91 to 3.13 Å and hold 44% and 41% of its orbital.", "At a charge of 0 the defect can capture an electron from the conduction-band bottom, which frees 2.74 eV. The atoms then move, by 7.2 amu^½ Å in mass-weighted distance, and give 0.95 eV to phonons, so the emission peaks at 1.79 eV. Of that relaxation, 0.17 eV is the correction for the cell's size, mostly for the ions' polarisation beyond it. The motion and its forces are only those within the cell. By the forces that set off that motion, the phonons' mean energy is 26 meV, and so the Huang–Rhys factor is 36. That makes the band 0.37 eV wide at half its height in the cold, and 0.54 eV at 300 K. The two states' parabolas cross 0.84 eV up, which is the classical barrier to capture without light. Any error in HSE06's gap passes into these energies. Stiff modes rule the phonons' mean energy, so the Huang–Rhys factor is a lower bound. The electron is taken from its band's edge, though by this method it first traps itself in this crystal, by 0.42 eV, which would lower the zero-phonon line by as much. In our tests in GaN, this method's emission peaks were 0.15 to 0.9 eV too low.", "With the Fermi level at the conduction-band bottom, Hg on Cs's site and a distant vacancy of Hg together cost 2.6 eV less, so there this vacancy may turn into such a pair. By this method a hole also traps itself in the perfect crystal, by 0.19 eV, so no more than the rest of its depth binds it to the defect.", "With the Fermi level less than 1.07 eV below the conduction-band bottom its energy is below zero, so it would form until it had pushed the Fermi level back.", "HSE06 often makes so wide a gap too narrow, by a few tenths of an eV or, in the widest, by over 2 eV, so levels may lie further from one edge or both than is given, and one just inside the true gap may be missed. The edges' error also passes into the formation energies of charged states, and of those with a shallow or localised carrier.", "The remaining notes are on the crystal's structure and ground state.", "Learned potentials relaxed some other structures of this formula and put them higher, and DFT didn't calculate them, so one may still be lower."]}, "run_times": {"this_property": ["Our DFT code, r²SCAN single point, 2 runs (10 atoms): 8 s (36 k-points) and 15 s (144 k-points) on 4 vCPUs (Intel Xeon).", "Our DFT code, r²SCAN single point with band energies, 4 runs (10 atoms): from 5 s (90 k-points, bands at 4 k-points) to 22 s (36 k-points, bands at 64 k-points) on 4 vCPUs, summing to 54 s.", "Our DFT code, HSE06 single point with band energies (10 atoms, 36 k-points, bands at 4 k-points): 46 s on 16 vCPUs (AMD EPYC).", "Our DFT code, r²SCAN DFPT Γ-point phonons, permittivity and Born charges with their ground state (10 atoms, 36 k-points, further k-points of its own for the field's response): 15 s on 16 vCPUs (AMD EPYC).", "pydefect, finite-size charge corrections, 10 runs: 2 to 3 s each on 4 vCPUs (AMD EPYC), summing to 21 s.", "Its runs, timed or not, include those on the perfect crystal, and any on an element, but not those behind its hull of competing phases."]}}